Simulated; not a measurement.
{"formula": "LiZnPO4", "space_group": "Cc", "property": "the electronic and static permittivities, Born charges and optical vibrations at Γ", "method": {"name": "the dielectric response, starting from the crystal as relaxed in PBE+D3", "program": "our DFT code", "run_in": "PBE+D3", "as_run": ["Our DFT code calculated the response to a field and the vibrations at Γ by perturbation theory in PBE+D3, for the relaxed crystal."], "by_quantity": ["birefringence: PBE+D3, of the electrons alone, at long wavelengths; in size", "refractive index: PBE+D3, of the electrons alone, at long wavelengths"], "in_general": "Perturbation theory gives the electronic permittivity and, except in most magnets, the Born charges. Where it can't take the ground state's functional, another stands in. Harmonic vibrations give the ions' part. Against measurements, r²SCAN's electronic permittivity was typically 5% off (HSE06's 2%), at worst 31% high or 66% low, and the top frequency 3%. Across 120 crystals, r²SCAN's static permittivity was typically 4% off below 20, and 21% above. Our DFT code gives the electrons' response and force constants. A repeat uses VASP. Our own scripts take slopes where runs give only forces or Berry phases, impose symmetry and sum rules, find the modes, and apply Gonze and Lee's formulas."}, "notes": ["Our DFT code calculated the response to a field and the vibrations at Γ by perturbation theory in PBE+D3, for the relaxed crystal."], "structure": {"cell": {"a": 17.312, "b": 9.749, "c": 17.077, "beta": 111.25}, "sites": [["Li", "4a", 0, 0.0361, 0], ["Li", "4a", 0.0266, 0.4349, 0.4985], ["Li", "4a", 0.0365, 0.3216, 0.7479], ["Li", "4a", 0.0676, 0.2087, 0.2488], ["Li", "4a", 0.2465, 0.2895, 0.9988], ["Li", "4a", 0.2802, 0.1892, 0.4986], ["Li", "4a", 0.287, 0.0726, 0.7483], ["Li", "4a", 0.3168, 0.4579, 0.2493], ["Zn", "4a", 0.1207, 0.2104, 0.6233], ["Zn", "4a", 0.1528, 0.3196, 0.1232], ["Zn", "4a", 0.1623, 0.434, 0.3725], ["Zn", "4a", 0.1876, 0.0375, 0.8722], ["Zn", "4a", 0.3712, 0.0388, 0.1226], ["Zn", "4a", 0.4021, 0.4275, 0.6238], ["Zn", "4a", 0.4098, 0.3129, 0.8726], ["Zn", "4a", 0.4407, 0.2103, 0.3727], ["P", "4a", 0.1882, 0.0349, 0.0605], ["P", "4a", 0.2163, 0.4336, 0.5625], ["P", "4a", 0.2211, 0.3154, 0.8096], ["P", "4a", 0.2518, 0.2128, 0.3111], ["P", "4a", 0.4361, 0.2863, 0.0605], ["P", "4a", 0.4678, 0.1841, 0.5624], ["P", "4a", 0.4729, 0.0661, 0.809], ["P", "4a", 0.4999, 0.4648, 0.3113], ["O", "4a", 0.014, 0.1918, 0.8256], ["O", "4a", 0.015, 0.2463, 0.6388], ["O", "4a", 0.0438, 0.4115, 0.0789], ["O", "4a", 0.052, 0.346, 0.3255], ["O", "4a", 0.0768, 0.0259, 0.2975], ["O", "4a", 0.1111, 0.027, 0.5734], ["O", "4a", 0.137, 0.3465, 0.5462], ["O", "4a", 0.146, 0.4133, 0.791], ["O", "4a", 0.172, 0.2462, 0.2344], ["O", "4a", 0.1734, 0.1911, 0.044], ["O", "4a", 0.2017, 0.4758, 0.9833], ["O", "4a", 0.205, 0.0315, 0.4855], ["O", "4a", 0.2067, 0.2164, 0.7344], ["O", "4a", 0.2316, 0.2248, 0.8879], ["O", "4a", 0.2338, 0.4686, 0.1389], ["O", "4a", 0.2398, 0.2783, 0.3892], ["O", "4a", 0.2635, 0.0559, 0.3258], ["O", "4a", 0.2663, 0.0062, 0.1403], ["O", "4a", 0.2923, 0.3381, 0.5792], ["O", "4a", 0.3005, 0.4028, 0.8266], ["O", "4a", 0.329, 0.2715, 0.2968], ["O", "4a", 0.3592, 0.2247, 0.0737], ["O", "4a", 0.3884, 0.0965, 0.5448], ["O", "4a", 0.3971, 0.1627, 0.7908], ["O", "4a", 0.4203, 0.5041, 0.7338], ["O", "4a", 0.4235, 0.4432, 0.0454], ["O", "4a", 0.4501, 0.2229, 0.983], ["O", "4a", 0.4575, 0.0335, 0.234], ["O", "4a", 0.4557, 0.2785, 0.4854], ["O", "4a", 0.4857, 0.0231, 0.3886], ["O", "4a", 0.4857, 0.4709, 0.8885], ["O", "4a", 0.4837, 0.2793, 0.6398]], "relaxed_in": "PBE+D3", "starting_structure": "a measured one from the Crystallography Open Database"}, "values": {"electronic_permittivity": 2.71, "static_permittivity": 6.0, "refractive_index": 1.647, "birefringence": 0.014, "lowest_optical_vibration_at_Γ_in_cm⁻¹": 47, "highest_vibration_at_Γ_without_the_longitudinal_shift_in_cm⁻¹": 1093, "highest_vibration_at_Γ_with_the_longitudinal_shift_in_cm⁻¹": 1104}, "notes_on_the_results": {"notes": ["Electronic permittivity ε∞, with the ions held: 2.71 along b, and from 2.69 to 2.73 in the plane of a and c, with a mean of 2.71. Well below the gap and above the vibrations, the mean gives a refractive index of 1.647, and the birefringence is 0.014.", "Born charges in e, as means over directions, with their range over an element's sites: Li +1.07 to +1.08, Zn +2.12 to +2.14, P +3.26 to +3.29, O −1.65 to −1.58.", "Static permittivity, with the ions free and the cell held: 6.06 along b, and from 5.69 to 6.26 in the plane of a and c, with a mean of 6.01. Of the 3.30 that the ions add to the mean, 0.18 comes from the vibration at 199 cm⁻¹ (kinetic energy 50% O and 38% Zn). The lowest vibration that adds 0.1 or more is at 159 cm⁻¹ (66% O and 23% Zn), and adds 0.15. The polar vibrations' mean frequency, weighted by what each adds and taken over inverse squares, is 229 cm⁻¹. That leaves out those under 93 cm⁻¹, which together add only 0.10.", "Optical vibrations at Γ, without the longitudinal shift, run from 47 to 1093 cm⁻¹, and number 333. The lowest one's kinetic energy is 44% Zn, 35% O and 17% P, and the highest one's 57% O and 43% P. With the field that a long polar wave brings, the highest frequency in any direction is 1104 cm⁻¹."]}, "run_times": {"this_calculation": ["Our DFT code, PBE+D3 DFPT Γ-point phonons, permittivity and Born charges with their ground state (112 atoms, 15 k-points): 20 h on 16 vCPUs (Intel Xeon)."]}}